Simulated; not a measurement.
{"formula": "MgAs2Se4", "space_group": "R-3m", "property": "lattice thermal conductivity", "of": {"temperature_K": 600}, "method": {"name": "the phonons' Boltzmann equation with three-phonon, four-phonon and isotope scattering, and wave-like tunnelling between branches, on forces from r²SCAN+rVV10", "program": "The DFT code, phono3py 4.13 and FourPhonon 1.3, with our own scripts for the force constants", "known_error": "In our tests near 300 K, some in PBEsol, crystals that were too anharmonic for this method or had imaginary modes came out at 0.3 to 4 times the measured value."}, "notes": ["The crystal is taken as perfectly ordered, and any mixing of its elements on one kind of site, as in a solid solution, would usually lower the conductivity, and greatly if their masses differ widely.", "An element's sites are numbered in the order in which the structure lists them.", "Wavevectors q are in the reciprocal axes of the conventional cell."], "caution": "Some of these results are doubtful; see the notes after them.", "values": {"conductivity_W_per_m_K": null}, "structure": {"cell": {"a": 3.814, "c": 37.584}, "sites": [["Mg", "3a", 0, 0, 0], ["As", "6c", 0, 0, 0.4227], ["Se", "6c", 0, 0, 0.1267], ["Se", "6c", 0, 0, 0.2917]], "relaxed_in": "r²SCAN+rVV10", "starting_structure": "a calculated one from the Alexandria database"}, "ground_state": {"method": "r²SCAN+rVV10", "program": "dft", "energy_above_hull_meV_per_atom": 52, "magnetic_order": "none"}, "notes_on_the_results": {"notes": ["The conductivity isn't settled, since at 600 K the calculated widths of its phonons are on average 33.7% of their frequencies, counting none as over 100%, and we trust this perturbation theory only up to 8%. The fitted force constants give no imaginary phonon.", "Much of the heat would pass by tunnelling between modes, which this method overestimates in a crystal of weakly bound layers, chains or molecules. The solution itself came to 0.83 W/(m K), as a mean over directions. That and the figures below may be far off, and count as no values. In our tests, crystals that were too anharmonic mostly came out at 0.4 to 0.9 times their measured conductivities, but CuI at 4 times. The force constants were fitted to the forces in 114 randomly displaced supercells, with Born charges found by perturbation theory with r²SCAN.", "By direction, the solution came to 0.96 W/(m K) in the plane of a and b, and 0.57 along c. The lowest isn't settled, since much of it is tunnelling between modes, which this method overestimates across weakly bound layers or chains.", "The heat capacity is 1.82 MJ/(m³ K). In displacements as large as classical thermal motion's, the cubic forces are 28% of the harmonic ones. The strongest bonds set that figure, which says little of a loosely held atom. Over all the modes, most of which carry little heat, the phonons' widths are on average 33.7% of their frequencies. Four-phonon collisions make 27% of the scattering of those that carry the heat.", "Half of the heat is carried by phonons below 39 cm⁻¹, and nine tenths below 125, in a spectrum that reaches 309. Half is carried by free paths of over 2.4 nm, in modes that hold 0.97% of the heat capacity. Half is carried by phonons that are faster than 2.1 km/s, and half by those that live longer than 1.1 ps. These medians follow whichever modes still carry the heat, so more scattering can raise them.", "By frequency, in steps of 20 cm⁻¹ from zero, the shares of the heat are 28, 22, 7, 15, 11, 6, 2, 2 and 2%, with 4% above 180. By branch, counted from the lowest at each wavevector, the first 6 carry 23, 12, 27, 7, 4 and 5%, and the other 15 together 22%.", "These are the 8 modes with the largest shares of the heat on this mesh of 1,521 wavevectors, each with its number of equivalent wavevectors, its frequency, speed and lifetime, and their joint share: branch 3 at q = (0, 0, 1/3), ×2, 9 cm⁻¹, 2.9 km/s, 140 ps, 8.9%; branch 1 at q = (1/13, 0, 0), ×6, 17 cm⁻¹, 2.5 km/s, 10 ps, 4.9%; branch 1 at q = (0, 1/13, 1/3), ×6, 19 cm⁻¹, 2.5 km/s, 9.0 ps, 3.6%; branch 1 at q = (1/13, 0, 1/3), ×6, 17 cm⁻¹, 2.2 km/s, 9.9 ps, 3.0%; branch 3 at q = (0, 0, 2/3), ×2, 17 cm⁻¹, 2.6 km/s, 31 ps, 1.9%; branch 2 at q = (0, 0, 1/3), ×2, 6 cm⁻¹, 1.8 km/s, 77 ps, 1.9%; branch 1 at q = (0, 0, 1/3), ×2, 6 cm⁻¹, 1.8 km/s, 77 ps, 1.9%; branch 1 at q = (0, 1/13, 2/3), ×6, 20 cm⁻¹, 2.2 km/s, 7.3 ps, 1.8%. The modes nearest Γ also stand for the longer waves that the mesh misses, so their shares, and those of the lowest frequencies, depend on the mesh. The four-phonon rates are sampled at random, so the lifetime and share of a mode that is scattered mostly that way can be far off.", "It would be 20% higher without four-phonon scattering, the same with one isotope of each element, and the same by relaxation times, which treat every collision as resisting the flow. Tunnelling between modes gives 64% of it, or 0.53 W/(m K), which is left out of the shares of the heat above. In grains of 100 nm, whose walls scatter every phonon, it is 0.79 W/(m K), or 95% as much. That includes 0.53 W/(m K) of tunnelling, which was calculated again with the walls' scattering added to the modes' widths. Of the heat in those grains, tunnelling aside, half is carried below 58 cm⁻¹ and nine tenths below 139, and the lowest three branches carry 56%. Tunnelling isn't calculated again for the mean values without four-phonon scattering and with one isotope of each element, but is held at 0.53 W/(m K).", "By the fitted force constants, the lowest optical mode at Γ is 43 cm⁻¹, moving the atoms mostly perpendicular to c, with 65% of its kinetic energy on As and 35% on Se (30% on Se1); and the lowest mode of the waves that double the cell, at q = (0, 0, 3/2), is 17 cm⁻¹, moving the atoms mostly perpendicular to c, with 56% of its kinetic energy on Se (29% on Se1 and 27% on Se2) and 39% on As. Under 40 cm⁻¹ the fit can be off by tens of cm⁻¹, and can hide a weak instability. A mode can be low because its atoms are heavy, so these shares needn't show which atom is held most loosely.", "At 600 K its phonons are strongly damped. Heat then also shifts their frequencies, which is left out, and can change the value by a third or more.", "A separate calculation of its harmonic spectrum, by frozen waves, found no imaginary mode at its own wavevectors.", "The remaining notes are on the crystal's structure and ground state.", "At its size, the gap in r²SCAN+rVV10 is typically 20 to 40% too narrow, by our tests, and can be under half the real one."]}, "run_times": {"this_property": ["Drawing of randomly displaced supercells: 2 s on 4 vCPUs (AMD EPYC).", "r²SCAN+rVV10 single point, 104 runs: from 8 s (21 atoms, 20 k-points) to 23 s (35 atoms, 24 k-points) on 16 vCPUs, summing to 22 min.", "r²SCAN+rVV10 single point, 14 runs (21 atoms, 18 k-points): 15 to 23 s each on 4 vCPUs (AMD EPYC), summing to 4.3 min.", "r²SCAN DFPT permittivity and Born charges with their ground state (7 atoms, 128 k-points, 432-point k-mesh for the density and further k-points of its own for the field's response): 57 s on 16 vCPUs (AMD EPYC).", "phono3py and FourPhonon, phonon Boltzmann transport with three-phonon scattering and randomly sampled four-phonon processes, after a fit of force constants to given forces (7 atoms, 1,521 three-phonon q-points): 3.3 min on 16 vCPUs (AMD EPYC).", "Together these used 7.4 vCPU-hours."]}}